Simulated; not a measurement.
{"formula": "AgAlS2", "space_group": "I-42d", "property": "relaxed structure and ground state", "method": {"name": "PBEsol", "program": "VASP 6.6.1", "in_general": "The crystal is relaxed with density functional theory in VASP, a plane-wave PAW code, using PBEsol, a GGA functional, with spin. DFT starts from a learned potential's guess (PET-MAD or PET-OMat) where that lies near the starting structure, and from the starting structure too where the guess goes far. A few collinear magnetic orders are tried wherever a moment survives, and the relaxation keeps the starting symmetry unless such an order lowers it. All this is at 0 K, for perfectly ordered crystals, without zero-point energy, spin–orbit coupling, a Hubbard U or long-range dispersion forces. VASP gives the energies, forces and stresses, and our own optimiser moves the atoms and the cell, with the stress corrected for the finite cutoff."}, "values": {"volume_Å3_per_atom": 20.7, "density_g_per_cm3": 3.99, "formation_energy_eV_per_atom": -0.755, "band_gap_eV": 1.82, "least_direct_gap_eV": 1.82, "magnetic_order": "none"}, "structure": {"cell": {"a": 5.629, "c": 10.454}, "sites": [["Ag", "4a", 0, 0, 0], ["Al", "4b", 0, 0, 0.5], ["S", "8d", 0.2873, 0.25, 0.125]], "relaxed_in": "PBEsol", "starting_structure": "a measured one from the Crystallography Open Database", "before_relaxation": {"space_group": "I-42d", "cell": {"a": 5.695, "c": 10.26}, "sites": [["Ag", "4a", 0, 0, 0], ["Al", "4b", 0, 0, 0.5], ["S", "8d", 0.3, 0.25, 0.125]]}}, "measured": ["Measured at an unlisted temperature: a = 5.695 Å and c = 10.260 Å (Hahn et al., Zeitschrift für anorganische und allgemeine Chemie, 1953; COD 1509153). The relaxed volume is 0.5% smaller. In the measured cell, the relaxed fractional coordinates put every atom within 0.08 Å of its measured place."], "notes_on_the_results": {"notes": ["Relaxed AgAlS₂: space group I-42d, 8 atoms in the primitive cell, 20.70 Å³ per atom, 3.99 g/cm³", "Neighbours: Ag has 4 S at 2.51 Å [AgS₄ tetrahedron, angles 106 to 117°]. Al has 4 S at 2.26 Å [AlS₄ tetrahedron]. S has 2 Al at 2.26 Å (116° apart) and 2 Ag at 2.51 Å. The shortest Ag–Ag distance is 3.84 Å, Ag–Al 3.84 Å and Al–Al 3.84 Å.", "Formation energy: −0.755 eV per atom, from fcc Ag (space group Fm-3m), fcc Al (space group Fm-3m) and orthorhombic S₈ (space group Fddd).", "Magnetism: no moments survive from a start with parallel spins.", "Band gap (PBEsol): 1.82 eV, direct, at Γ."]}, "run_times": {"this_calculation": ["VASP, PBEsol single point, 2 runs (8 atoms): 26 s (147 k-points) and 28 s (32 k-points, spin-polarised, light settings) on 16 vCPUs.", "The learned potential PET-OMat, finite-difference Hessian to precondition DFT's relaxation (8 atoms): 6 s on 4 vCPUs (Intel Xeon).", "VASP, PBEsol relaxation (8 atoms, 32 k-points, 4 steps): 43 s on 16 vCPUs (Intel Xeon).", "VASP, PBEsol single point with band energies (8 atoms, 75 k-points, bands at 64 k-points): 41 s on 16 vCPUs (AMD EPYC).", "Together these used 37 vCPU-minutes."]}}